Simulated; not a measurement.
{"formula": "ScCrRh2", "space_group": "P4/mmm", "property": "orbital make-up of the electronic states", "method": {"name": "r²SCAN, with Löwdin's projections of the states", "program": "our DFT code", "known_error": "In our tests on 61 crystals, our DFT code and VASP agreed within 0.05 eV on a centre and 1 point on a share nine times in ten, but another choice of orbitals often changes a share by 10 to 60% of itself, and typically moves a centre by 0.1 eV, or by 0.3 for an early metal's d and 0.7 for a metal's p."}, "notes": ["Our DFT code projects the states on free atoms' orbitals, made orthogonal by Löwdin's method, and our own script averages over energy, so counts and shares are approximate.", "A shell's centre is the mean energy of the middle 80% of its filled states, over all its element's atoms, and its marks are the means around their 10% and 90% points. Its count includes its share of the bonds, so a formally empty shell has one too.", "Energies are from the Fermi level, and states are counted down to −12 eV, or −17 for Sc 3d and Cr 3d. A shell may have gaps between its marks, so its centre is a mean and needn't be a level. Weight in a distant band can pull a mark far out, and the centre too.", "Densities of states are of both spins, and are converged to about 5%, except beside narrow peaks and in dips. Those at the Fermi level are averaged over about 0.1 eV, so beside a steep edge they take in its tail.", "The rest of the states lies in shells that aren't named, such as most elements' outer s, or in no orbital, as between the atoms. Most metals' empty p shells aren't projected on, so their neighbours' counts and shares take in part of that weight.", "The d shell of Sc is wide enough to take in part of the neighbours' states, so its weight in the filled states and at the Fermi level can be too high.", "The remaining notes are on the crystal's structure and ground state.", "r²SCAN puts the magnetic metals Cr, Fe and Co too low in energy beside many of their compounds, so one that has been made can seem unstable, most of all where that element is among its competing phases.", "r²SCAN can give a metal moments that are too large, or that the real one lacks, and can choose the wrong order."], "structure": {"cell": {"a": 4.358, "c": 3.197}, "sites": [["Sc", "1a", 0, 0, 0], ["Cr", "1c", 0.5, 0.5, 0], ["Rh", "2e", 0, 0.5, 0.5]], "relaxed_in": "r²SCAN", "starting_structure": "a calculated one from the Alexandria database"}, "values": {"filled_shells": {"Sc 3d": {"electrons_per_atom": 1.8, "centre_eV": -2.77, "lower_mark_eV": -4.3, "upper_mark_eV": -0.8}, "Cr 3d": {"electrons_per_atom": 4.8, "centre_eV": -1.88, "lower_mark_eV": -4.0, "upper_mark_eV": -0.4}, "Rh 4d": {"electrons_per_atom": 8.4, "centre_eV": -2.71, "lower_mark_eV": -4.1, "upper_mark_eV": -1.0}}, "states_at_the_fermi_level_per_eV_per_atom": 0.65, "mean_states_per_eV_per_atom_in_ranges_from_the_fermi_level": {"−1.5 to 0 eV": 0.92, "−0.3 to 0 eV": 0.79, "0 to 0.3 eV": 0.57, "0 to 1.5 eV": 0.5}, "shares_at_the_fermi_level_percent": {"Rh 4d": 52, "Cr 3d": 31, "Sc 3d": 6, "the rest": 12}, "states_at_the_fermi_level_per_eV_per_atom_of_its_element": {"Sc 3d": 0.16, "Cr 3d": 0.8, "Rh 4d": 0.67}}, "ground_state": {"method": "r²SCAN", "program": "our DFT code", "energy_above_hull_meV_per_atom": 25, "magnetic_order": "antiferromagnetic"}, "notes_on_the_results": {"notes": ["Within 1.5 eV of the Fermi level the density of states, per eV and atom and averaged over about 0.1 eV, is highest (1.60) at −0.65 eV. It stays above half of that from −0.83 to −0.18 eV. Within 1.5 eV of the Fermi level it is lowest (0.37) at +1.15 eV."]}, "run_times": {"this_property": ["Our DFT code, r²SCAN single point with density of states (8 atoms, 8×8×8 k-mesh, 15×15×15 k-mesh for the density of states, spin-polarised): 24 s on 16 vCPUs (Intel Xeon)."]}}